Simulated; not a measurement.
{"material": "amorphous SiO₂/largely crystalline HfO₂ with an oxide layer of 75% Tb and 25% Mg", "family": "dipole layers between amorphous silica and largely crystalline hafnia", "design": {"dopant": "Tb", "codopant": "Mg", "share": 25}, "added_cations_1e14_per_cm2": {"Mg": 1.81, "Tb": 5.44}, "method": "Learned potentials made this structure. NEP89 quenched the two films, and PET-MAD relaxed them, and then, with every mass set to 25 u, melted the middle of the stack at 5000 K, held it at 3200 K for 4.5 ps, cooled it to 1400 K in 9 ps and then to 100 K, and relaxed it. r²SCAN in our DFT code at 500 eV (PAW, Γ point, dipole correction) then relaxed it for up to 12 steps, towards 0.12 eV/Å. Atoms tagged 0 stayed where the potentials put them, and those tagged 2 moved as one body. The undoped stacks' and crystalline oxides' values were calculated beforehand in our DFT code, with the same PAW files. A threshold shift is the vacuum step of a blank, which is the same stack with a layer of HfO₂, less this stack's. The learned potential is poor for open 4f shells, so it melted Y in place of Tb, and only the DFT relaxation tells the two apart. There Tb is trivalent, with its 4f electrons held in the core, so their levels are left out of the gap.", "check_against_measurements": "This method missed its check: for six elements, differences between mean shifts were 0.32 V off, where 0.25 was allowed and predicting no change gives 0.44. That supports a large change's direction, and not its size. The other quantities are unchecked. No measured shift was compared for Tb.", "limits": "There is no silicon channel, gate metal or fixed charge, and the layer was put at the interface by hand. The potentials have no explicit long-range electrostatics. PET-MAD's energies favour large dipoles more than r²SCAN's do, so it probably exaggerates differences between layers. The slab's free faces can set its gap. The melt's height is fixed by an assumed volume for each oxide, which the added thickness mostly repeats.", "note": "This is one small glass. Its step scatters from glass to glass by 0.6 to 1.2 V, depending on the layer, so only the mean of many is a prediction. A state's shares are as our DFT code divides it among the atoms, and another division would give other shares.", "caution": "Some of these results are doubtful; see the notes after them.", "zero_of_the_shifts": "The blank only adds HfO₂ to HfO₂, which should shift nothing, yet its vacuum step lies 0.26 ± 0.05 V from that of the stack with no layer, for an unknown cause. So the zero of these shifts is unsure by about that much, and those from the blank were mostly more negative than the measured ones.", "threshold_shift_of_all_cells_V": {"mean": -0.389, "standard_error": 0.071, "cells": 128, "mean_from_the_stack_with_no_layer": -0.124}, "r2SCAN": {"vacuum_step_hafnia_less_silica_eV": -1.166, "slab_gap_eV": 3.846, "highest_filled_state_shares": {"O": 0.94, "Si": 0.05, "Hf": 0.01, "Tb": 0.0, "Mg": 0.01}, "lowest_empty_state_shares": {"O": 0.57, "Si": 0.04, "Hf": 0.07, "Tb": 0.31, "Mg": 0.0}, "threshold_shift_V": -0.129, "largest_force_left_eV_per_angstrom": 0.089, "dopants": {"Mg": {"effective_coordination_number": 4.37, "oxygen_bond_angstrom": 2.003, "share_of_its_oxygens_on_Si": 0.56, "share_of_its_oxygens_on_Hf": 0.56}, "Tb": {"effective_coordination_number": 5.38, "oxygen_bond_angstrom": 2.294, "share_of_its_oxygens_on_Si": 0.35, "share_of_its_oxygens_on_Hf": 0.62}}, "Si_O_Si_bridges": 40, "oxygens_on_one_Si": 16, "O_O_bonds": 0}, "structure_from_the_learned_potentials": {"cell_angstrom": [10.5, 10.5, 29.0], "elements": "O O Si O O O O Si O O O Si O O O Si O Si Si O O O O O O O Si O Si Si O O O Si O O Si O Si O Si O O O O Si O O Si O Si O O O O Si O O Si O O Si Si O O Si Si O Si Si O O O O Hf O O O O O O O O O Hf Hf O Hf Hf O O Hf O Hf O O O Hf O Hf Hf O O O O O O Hf Hf O O O Hf Hf O O Hf O Hf O O Hf O O O Hf O O O O Hf Hf O Hf O O O Hf O O O O Hf Hf Tb Tb Tb O O Tb O O Mg O Tb Tb O O O Mg O O O", "tags": "1000100110000110010010110010011010101111100110011111001110000100111100112212111222122212111221121121212122212211121212112222122111122211211121211111111111111111111", "positions_angstrom": [[6.389, 9.095, 10.042], [10.329, 9.98, 5.544], [3.38, 1.358, 6.247], [6.757, 5.049, 8.44], [0.882, 9.434, 9.974], [6.169, 8.656, 5.743], [4.841, 9.188, 7.926], [0.822, 8.24, 11.061], [4.439, 6.25, 9.535], [3.032, 5.545, 5.318], [8.821, 7.913, 5.62], [7.364, 7.682, 6.287], [7.902, 3.769, 6.472], [7.912, 7.226, 10.594], [3.022, 2.272, 10.509], [0.332, 0.782, 6.362], [10.494, 8.426, 7.652], [4.022, 2.127, 9.323], [10.331, 9.633, 8.741], [9.469, 2.91, 8.468], [1.589, 5.002, 12.61], [4.723, 3.605, 9.068], [5.982, 4.741, 11.128], [5.093, 0.86, 9.655], [10.488, 4.592, 6.763], [1.016, 7.548, 5.353], [10.11, 3.672, 9.757], [3.54, 8.05, 5.981], [9.413, 3.357, 6.907], [3.794, 7.396, 10.54], [4.852, 7.696, 19.002], [0.295, 0.471, 7.965], [0.046, 2.823, 10.986], [10.304, 8.426, 6.022], [4.627, 7.123, 11.889], [1.853, 0.997, 5.926], [0.786, 7.259, 15.466], [6.777, 3.766, 15.852], [2.473, 9.609, 15.144], [5.004, 7.461, 14.437], [1.248, 6.051, 18.241], [9.912, 2.078, 6.04], [6.963, 6.157, 5.983], [6.883, 3.077, 13.093], [0.899, 4.583, 9.231], [3.625, 4.202, 6.085], [1.872, 6.428, 7.484], [10.061, 8.277, 15.823], [7.691, 8.389, 9.383], [3.861, 8.958, 10.158], [5.5, 4.913, 9.559], [9.293, 0.935, 14.168], [3.558, 1.579, 7.854], [3.666, 2.724, 5.395], [4.594, 4.426, 13.558], [5.028, 9.785, 9.403], [1.06, 10.431, 14.984], [4.324, 0.111, 5.78], [2.386, 6.914, 6.0], [5.187, 4.408, 6.452], [7.48, 7.823, 7.886], [9.222, 6.195, 10.862], [4.714, 9.126, 6.324], [2.556, 3.998, 7.308], [0.313, 6.003, 14.611], [0.109, 5.042, 13.284], [6.071, 4.428, 12.761], [1.546, 6.742, 16.77], [6.7, 4.818, 6.829], [1.29, 4.928, 7.72], [3.241, 9.147, 16.474], [8.836, 9.522, 9.364], [6.402, 5.651, 23.617], [1.152, 8.405, 21.857], [7.717, 2.367, 14.763], [1.144, 5.677, 21.665], [6.864, 5.686, 13.464], [2.814, 1.477, 18.971], [3.658, 10.448, 14.396], [4.656, 8.407, 21.845], [4.654, 0.432, 21.66], [6.402, 0.401, 23.613], [2.173, 2.32, 13.545], [2.9, 5.652, 23.611], [9.905, 9.525, 22.154], [8.15, 1.688, 23.25], [8.072, 7.625, 19.151], [8.151, 6.937, 23.247], [1.187, 0.284, 19.541], [9.878, 9.718, 19.993], [2.981, 9.709, 20.001], [4.652, 1.69, 23.244], [4.651, 3.155, 21.854], [2.839, 3.136, 17.949], [3.314, 4.156, 19.69], [9.902, 8.089, 23.682], [7.814, 8.946, 13.83], [8.351, 5.692, 19.562], [6.4, 8.092, 23.669], [4.683, 0.542, 19.498], [4.652, 6.942, 23.238], [5.86, 2.086, 19.396], [6.4, 2.842, 23.678], [10.308, 6.651, 18.699], [1.148, 3.152, 21.854], [9.899, 5.648, 23.617], [8.158, 8.402, 21.857], [6.493, 8.638, 18.393], [9.897, 4.272, 22.147], [9.898, 2.84, 23.675], [9.634, 2.736, 16.067], [9.663, 4.256, 19.96], [9.675, 9.5, 14.073], [2.898, 4.273, 22.147], [10.406, 1.712, 18.924], [2.905, 8.091, 23.668], [9.721, 8.631, 18.22], [9.905, 0.399, 23.626], [0.601, 2.059, 14.75], [6.392, 9.897, 20.062], [2.899, 2.841, 23.674], [2.905, 9.524, 22.143], [8.157, 0.426, 21.669], [4.653, 5.677, 21.661], [0.16, 8.779, 12.449], [1.15, 1.688, 23.246], [2.906, 0.4, 23.611], [6.603, 7.898, 16.558], [5.274, 10.192, 17.757], [1.08, 9.37, 18.131], [4.486, 5.788, 19.47], [6.402, 4.273, 22.148], [8.148, 3.148, 21.854], [1.149, 6.939, 23.246], [6.42, 4.807, 19.841], [2.53, 6.606, 19.037], [8.149, 5.676, 21.665], [9.685, 3.359, 17.952], [2.054, 2.482, 16.157], [4.541, 2.764, 17.012], [1.147, 0.43, 21.665], [1.13, 4.45, 17.939], [6.408, 9.524, 22.143], [6.298, 3.512, 17.927], [6.149, 5.978, 15.707], [6.601, 7.634, 12.661], [5.438, 9.558, 15.548], [5.097, 5.276, 17.594], [8.226, 9.863, 17.831], [3.993, 2.238, 14.77], [8.152, 4.867, 17.777], [6.223, 1.112, 15.036], [1.805, 3.017, 11.737], [2.267, 7.409, 11.23], [3.263, 6.37, 13.369], [8.136, 0.835, 19.484], [10.107, 3.599, 13.735], [8.984, 4.84, 10.083], [1.942, 8.052, 14.542], [2.991, 8.472, 18.33], [7.951, 2.358, 18.023], [10.418, 7.112, 10.325], [9.475, 5.899, 12.429]]}, "structure_after_r2SCAN": {"cell_angstrom": [10.5, 10.5, 29.0], "elements": "O O Si O O O O Si O O O Si O O O Si O Si Si O O O O O O O Si O Si Si O O O Si O O Si O Si O Si O O O O Si O O Si O Si O O O O Si O O Si O O Si Si O O Si Si O Si Si O O O O Hf O O O O O O O O O Hf Hf O Hf Hf O O Hf O Hf O O O Hf O Hf Hf O O O O O O Hf Hf O O O Hf Hf O O Hf O Hf O O Hf O O O Hf O O O O Hf Hf O Hf O O O Hf O O O O Hf Hf Tb Tb Tb O O Tb O O Mg O Tb Tb O O O Mg O O O", "tags": "1000100110000110010010110010011010101111100110011111001110000100111100112212111222122212111221121121212122212211121212112222122111122211211121211111111111111111111", "positions_angstrom": [[6.401, 9.05, 10.048], [10.329, 9.98, 5.544], [3.38, 1.358, 6.247], [6.757, 5.049, 8.44], [0.903, 9.42, 9.948], [6.169, 8.656, 5.743], [4.841, 9.188, 7.926], [0.847, 8.184, 10.986], [4.451, 6.257, 9.478], [3.032, 5.545, 5.318], [8.821, 7.913, 5.62], [7.364, 7.682, 6.287], [7.902, 3.769, 6.472], [7.963, 7.193, 10.566], [3.085, 2.19, 10.498], [0.332, 0.782, 6.362], [10.494, 8.426, 7.652], [4.074, 2.102, 9.306], [10.331, 9.633, 8.741], [9.469, 2.91, 8.468], [1.686, 4.889, 12.448], [4.723, 3.605, 9.068], [6.006, 4.754, 11.075], [5.17, 0.853, 9.612], [10.488, 4.592, 6.763], [1.016, 7.548, 5.353], [10.125, 3.638, 9.753], [3.54, 8.05, 5.981], [9.413, 3.357, 6.907], [3.806, 7.397, 10.492], [4.995, 7.534, 18.83], [0.295, 0.471, 7.965], [0.065, 2.748, 10.946], [10.304, 8.426, 6.022], [4.631, 7.099, 11.836], [1.853, 0.997, 5.926], [0.947, 7.153, 15.347], [6.904, 3.603, 15.697], [2.595, 9.518, 15.01], [5.12, 7.322, 14.346], [1.403, 5.905, 18.09], [9.912, 2.078, 6.04], [6.963, 6.157, 5.983], [6.98, 2.979, 12.912], [0.906, 4.564, 9.228], [3.625, 4.202, 6.085], [1.872, 6.428, 7.484], [10.183, 8.116, 15.703], [7.712, 8.371, 9.382], [3.879, 8.973, 10.164], [5.498, 4.92, 9.527], [9.399, 0.821, 14.019], [3.558, 1.579, 7.854], [3.666, 2.724, 5.395], [4.714, 4.332, 13.486], [5.059, 9.774, 9.402], [1.16, 10.309, 14.862], [4.324, 0.111, 5.78], [2.386, 6.914, 6.0], [5.187, 4.408, 6.452], [7.48, 7.823, 7.886], [9.278, 6.166, 10.822], [4.714, 9.126, 6.324], [2.556, 3.998, 7.308], [0.55, 5.862, 14.508], [0.232, 4.946, 13.168], [6.174, 4.346, 12.67], [1.736, 6.641, 16.641], [6.7, 4.818, 6.829], [1.29, 4.928, 7.72], [3.372, 9.066, 16.338], [8.84, 9.523, 9.368], [6.556, 5.471, 23.441], [1.305, 8.225, 21.68], [7.849, 2.254, 14.571], [1.297, 5.497, 21.489], [7.001, 5.584, 13.356], [2.975, 1.302, 18.815], [3.768, 10.342, 14.238], [4.809, 8.227, 21.668], [4.808, 0.252, 21.484], [6.556, 0.221, 23.436], [2.261, 2.243, 13.436], [3.053, 5.472, 23.435], [10.058, 9.345, 21.978], [8.304, 1.508, 23.073], [8.213, 7.47, 19.002], [8.304, 6.757, 23.07], [1.342, 0.118, 19.361], [10.03, 9.562, 19.822], [3.131, 9.529, 19.821], [4.805, 1.51, 23.067], [4.804, 2.975, 21.678], [2.962, 2.965, 17.806], [3.456, 3.998, 19.525], [10.055, 7.91, 23.505], [7.851, 8.876, 13.809], [8.488, 5.534, 19.391], [6.553, 7.912, 23.492], [4.828, 0.37, 19.334], [4.805, 6.762, 23.062], [5.989, 1.921, 19.21], [6.553, 2.662, 23.502], [10.455, 6.493, 18.528], [1.301, 2.973, 21.677], [10.052, 5.468, 23.441], [8.311, 8.222, 21.68], [6.637, 8.473, 18.234], [10.05, 4.092, 21.97], [10.052, 2.66, 23.498], [9.726, 2.608, 15.901], [9.804, 4.096, 19.775], [9.727, 9.388, 14.001], [3.052, 4.093, 21.97], [10.593, 1.567, 18.714], [3.059, 7.911, 23.492], [9.861, 8.47, 18.066], [10.059, 0.219, 23.45], [0.711, 1.932, 14.627], [6.545, 9.732, 19.893], [3.053, 2.661, 23.498], [3.058, 9.344, 21.967], [8.311, 0.246, 21.492], [4.806, 5.497, 21.485], [0.18, 8.665, 12.386], [1.304, 1.508, 23.07], [3.06, 0.22, 23.434], [6.782, 7.769, 16.402], [5.446, 10.045, 17.591], [1.217, 9.213, 17.956], [4.634, 5.631, 19.321], [6.555, 4.093, 21.972], [8.302, 2.968, 21.678], [1.302, 6.759, 23.069], [6.572, 4.632, 19.681], [2.678, 6.441, 18.906], [8.303, 5.496, 21.489], [9.834, 3.218, 17.783], [2.153, 2.307, 16.038], [4.65, 2.655, 16.845], [1.301, 0.25, 21.489], [1.284, 4.316, 17.75], [6.562, 9.344, 21.967], [6.44, 3.354, 17.769], [6.326, 5.835, 15.593], [6.641, 7.558, 12.596], [5.595, 9.453, 15.398], [5.256, 5.13, 17.454], [8.385, 9.709, 17.65], [4.126, 2.131, 14.625], [8.283, 4.743, 17.594], [6.352, 1.009, 14.851], [1.835, 2.943, 11.659], [2.278, 7.36, 11.139], [3.344, 6.231, 13.318], [8.287, 0.672, 19.312], [10.202, 3.516, 13.626], [8.994, 4.797, 10.091], [2.077, 7.963, 14.418], [3.129, 8.302, 18.161], [8.104, 2.237, 17.88], [10.442, 7.079, 10.214], [9.611, 5.879, 12.378]]}, "notes_on_the_results": {"known_limit": "Where our DFT code holds a lanthanide's 4f shell in the core, it uses pslibrary's PAW files with an added f projector. That projector was set by agreement with VASP, so a repeat in VASP isn't wholly independent. "}, "run_times": ["melt and quench of 2 cells with the learned potential PET-MAD, 64 runs (163 atoms): 2,876 to 5,284 s each on 4 vCPUs (AMD EPYC, Intel Xeon).", "r²SCAN relaxation in our DFT code, 128 runs (163 atoms): 132 to 1,214 s each on 16 vCPUs (AMD EPYC, Intel Xeon).", "HSE06 single point in our DFT code, 4 runs (163 atoms): 536 to 1,090 s each on 16 vCPUs (AMD EPYC, Intel Xeon)."]}